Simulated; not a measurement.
{"material": "Ir(001) on GeO₂(100) (rutile structure)", "family": "metal films on oxides and halides", "design": {"metal": "Ir(001)", "substrate": "r-GeO2(100)"}, "interface": "Ir(001) on GeO₂(100) (rutile structure)", "metal_structure": "fcc", "model": "A clean film on a clean face, at 0 K. It is strained to a common cell with at least six of its atoms to a layer, and never to a smaller one or a multiple of that, even where the two lattices match, so it usually meets the face at many different sites. The work of adhesion is the work to part them, or twice the metal's surface energy if that is less. The contact angle follows from it by the Young–Dupré equation.", "method": "r²SCAN+rVV10 with PAW at 450 eV, in the DFT code. The learned potential PET-MAD searched for the face's reconstruction and the film's placing, and DFT relaxed the lowest that it found, with the ceramic's lower half held and the film's outer layers rigid. There is no dipole correction. Each material's crystal and surface energy, and an insulator's band edges, were calculated once beforehand, and aren't among this design's timed runs.", "check_against_measurements": {"summary": "The work of adhesion was compared with published wetting, mostly read at second hand (Harding 1970, Ogino 1973, Li 1992, Gladkikh 2015, and others). Nearly all is of liquid drops, whose works were divided by 0.78, the median ratio of the liquids' measured tensions to the calculated surface energies. On 46 pairs, changes were 0.73 J/m² off, against 0.84 for predicting none, but changes of substrate alone were no better than predicting none, and Fe, Co and Ni on silica came out about 1 J/m² too low. So the least change is supported only for a change of metal. A single contact angle, fitted to all pairs, does better, at 0.60. Pairs that reacted in the laboratory were left out, though some are allowed here, such as Ti on MgO. The angle was not scored, and the height and the barrier are unchecked. Three pairs that were found later, on Y₂O₃ and BaTiO₃, were missed by 0.4 to 0.6 J/m², and leave those figures nearly as they are. Only 16 of the listed crystals were compared, so the rest are unchecked, as are films of Sb, Bi and compounds.", "properties": {"work of adhesion": {"bar": "missed, with an error in a change of 0.73 J/m² where at most 0.45 was allowed, and 73% of signs right where 80% were needed", "least_change_taken_as_resolved": "0.8 J/m²"}}, "failed": {"a work of adhesion's change between two substrates": "an error in a change of 0.68 J/m², against a bar of 0.45 and 0.60 for predicting no change"}}, "warnings": ["A barrier below about 1 eV may be no barrier at all, since r²SCAN's Fermi level stops near its own conduction edge, which lies up to 0.8 eV below HSE06's."], "work_of_adhesion_J_per_m2": 1.27, "work_to_part_J_per_m2": 1.27, "work_to_part_before_sides_relax_J_per_m2": 3.24, "work_to_part_by_PET_MAD_J_per_m2": 0.6, "given_back_as_sides_relax_J_per_m2": {"film": 0.08, "ceramic": 1.89}, "contact_angle_degrees": 130, "metal_surface_energy_J_per_m2": 3.55, "ceramic_surface_energy_mean_of_both_faces_J_per_m2": 1.46, "first_layer_above_highest_ceramic_atom_angstrom": 1.55, "first_layer_to_nearest_ceramic_atom": {"Ir–O": {"least_angstrom": 2.06, "mean_angstrom": 2.34, "film_atoms": 10, "film_atoms_near_the_least": 8, "near_means_within_angstrom": 0.35}, "Ir–Ge": {"least_angstrom": 2.4, "mean_angstrom": 3.07, "film_atoms": 10, "film_atoms_near_the_least": 2, "near_means_within_angstrom": 0.35}}, "in_the_top_angstrom_of_a_cell_of_the_bare_face": "1 O and 1 Ge", "area_angstrom2": 75.7, "film_principal_strains": [0.0258, 0.0037], "angle_as_laid_between_film_shortest_in_plane_bond_and_face_shortest_repeat_degrees": 18.8, "k_mesh": [3, 3, 1], "electron_barrier_with_HSE06_edges_eV": 0.67, "ceramic_HSE06_gap_on_its_mesh_eV": 3.82, "barrier_range_over_the_middle_atoms_eV": 1.99, "barrier_definition": "The bulk's HSE06 conduction edge, lined up on the electrostatic potential at the slab's middle atoms, less the slab's r²SCAN+rVV10 Fermi level. The range is the span of those atoms' line-ups. That span is between single sites of a thin, relaxed slab, and isn't the mean's error. In 173 test designs the innermost atoms alone moved the mean by at most about 0.25 eV.", "bulk_HSE06_and_r2SCAN_edges_seconds_on_16_CPUs": 10, "structure_relaxed_by_PET_MAD": {"cell_angstrom": [[0.0, 8.606, 0.0], [-8.795, 0.0, 0.0], [0.0, 0.0, 27.263]], "elements": ["O", "O", "O", "O", "O", "O", "Ge", "Ge", "Ge", "Ge", "Ge", "Ge", "O", "O", "O", "O", "O", "O", "O", "O", "O", "O", "O", "O", "Ge", "Ge", "Ge", "Ge", "Ge", "Ge", "O", "O", "O", "O", "O", "O", "O", "O", "O", "O", "O", "O", "Ge", "Ge", "Ge", "Ge", "Ge", "Ge", "O", "O", "O", "O", "O", "O", "O", "O", "O", "O", "O", "O", "Ge", "Ge", "Ge", "Ge", "Ge", "Ge", "O", "O", "O", "O", "O", "O", "Ir", "Ir", "Ir", "Ir", "Ir", "Ir", "Ir", "Ir", "Ir", "Ir", "Ir", "Ir", "Ir", "Ir", "Ir", "Ir", "Ir", "Ir", "Ir", "Ir", "Ir", "Ir", "Ir", "Ir", "Ir", "Ir", "Ir", "Ir", "Ir", "Ir", "Ir", "Ir", "Ir", "Ir", "Ir", "Ir", "Ir", "Ir", "Ir", "Ir"], "positions_angstrom": [[-2.808, 8.596, 5.5], [-7.205, 8.596, 5.5], [-2.808, 2.859, 5.5], [-7.205, 2.859, 5.5], [-2.808, 5.728, 5.5], [-7.205, 5.728, 5.5], [-2.289, 1.425, 6.474], [-6.687, 1.425, 6.474], [-2.289, 4.294, 6.474], [-6.687, 4.294, 6.474], [-2.289, 7.162, 6.474], [-6.687, 7.162, 6.474], [-1.214, 8.606, 7.255], [-5.612, 8.606, 7.255], [-1.214, 2.868, 7.255], [-5.612, 2.868, 7.255], [-1.214, 5.737, 7.255], [-5.612, 5.737, 7.255], [-3.49, 1.433, 7.864], [-7.887, 1.433, 7.864], [-3.49, 4.301, 7.864], [-7.887, 4.301, 7.864], [-3.49, 7.17, 7.864], [-7.887, 7.17, 7.864], [-0.013, 8.605, 8.679], [-4.41, 8.605, 8.679], [-0.013, 2.868, 8.679], [-4.41, 2.868, 8.679], [-0.013, 5.736, 8.679], [-4.41, 5.736, 8.679], [-0.854, 1.434, 9.542], [-5.252, 1.434, 9.542], [-0.854, 4.303, 9.542], [-5.252, 4.303, 9.542], [-0.854, 7.172, 9.542], [-5.252, 7.172, 9.542], [-3.143, -0.002, 10.07], [-7.455, -0.025, 10.138], [-3.064, 2.851, 10.119], [-7.488, 2.878, 10.133], [-3.066, 5.753, 10.112], [-7.522, 5.748, 10.088], [-2.146, 1.378, 10.907], [-6.614, 1.423, 10.879], [-2.208, 4.313, 10.882], [-6.56, 4.361, 10.928], [-2.177, 7.239, 10.915], [-6.516, 7.104, 10.921], [-1.299, 0.012, 11.676], [-5.672, -0.015, 11.785], [-1.269, 2.905, 11.764], [-5.697, 2.826, 11.728], [-1.275, 5.788, 11.727], [-5.678, 5.716, 11.717], [-3.383, 1.388, 12.366], [-7.826, 1.494, 12.512], [-3.36, 4.226, 12.432], [-7.816, 4.389, 12.395], [-3.327, 7.109, 12.498], [-7.647, 7.228, 12.519], [0.83, 0.076, 13.79], [-4.385, -0.158, 13.045], [-0.002, 3.024, 13.018], [-4.418, 2.781, 12.973], [-0.082, 6.04, 13.026], [-3.783, 5.523, 13.84], [-0.505, 2.19, 14.5], [-4.987, 1.28, 14.054], [-0.605, 4.799, 14.15], [-5.119, 4.043, 14.082], [-0.683, 7.585, 14.024], [-4.971, 7.054, 14.271], [-3.722, 7.222, 16.081], [-2.887, 4.612, 16.099], [-2.011, 2.023, 16.06], [-1.129, 7.984, 16.044], [-6.415, 6.311, 16.11], [-5.522, 3.752, 16.091], [-4.61, 1.166, 16.095], [-0.217, 5.369, 16.106], [-8.096, 2.84, 16.126], [-7.253, 8.875, 16.116], [-2.844, 8.897, 17.894], [-2.025, 6.333, 17.936], [-1.147, 3.726, 17.971], [-0.239, 1.095, 17.95], [-5.515, 8.06, 17.962], [-4.629, 5.449, 17.973], [-3.71, 2.849, 17.923], [-8.159, 7.116, 17.922], [-7.254, 4.577, 17.913], [-6.386, 2.025, 17.937], [-3.747, 7.169, 19.845], [-2.868, 4.588, 19.845], [-1.988, 2.006, 19.845], [-1.109, 8.03, 19.845], [-6.386, 6.309, 19.845], [-5.506, 3.727, 19.845], [-4.627, 1.145, 19.845], [-0.229, 5.448, 19.845], [-8.145, 2.866, 19.845], [-7.266, 8.89, 19.845], [-2.868, 8.89, 21.762], [-1.988, 6.309, 21.762], [-1.109, 3.727, 21.762], [-0.229, 1.145, 21.762], [-5.506, 8.03, 21.762], [-4.627, 5.448, 21.762], [-3.747, 2.866, 21.762], [-8.145, 7.169, 21.762], [-7.266, 4.588, 21.762], [-6.386, 2.006, 21.762]]}, "structure_relaxed_by_DFT": {"cell_angstrom": [[0.0, 8.606, 0.0], [-8.795, 0.0, 0.0], [0.0, 0.0, 27.263]], "elements": ["O", "O", "O", "O", "O", "O", "Ge", "Ge", "Ge", "Ge", "Ge", "Ge", "O", "O", "O", "O", "O", "O", "O", "O", "O", "O", "O", "O", "Ge", "Ge", "Ge", "Ge", "Ge", "Ge", "O", "O", "O", "O", "O", "O", "O", "O", "O", "O", "O", "O", "Ge", "Ge", "Ge", "Ge", "Ge", "Ge", "O", "O", "O", "O", "O", "O", "O", "O", "O", "O", "O", "O", "Ge", "Ge", "Ge", "Ge", "Ge", "Ge", "O", "O", "O", "O", "O", "O", "Ir", "Ir", "Ir", "Ir", "Ir", "Ir", "Ir", "Ir", "Ir", "Ir", "Ir", "Ir", "Ir", "Ir", "Ir", "Ir", "Ir", "Ir", "Ir", "Ir", "Ir", "Ir", "Ir", "Ir", "Ir", "Ir", "Ir", "Ir", "Ir", "Ir", "Ir", "Ir", "Ir", "Ir", "Ir", "Ir", "Ir", "Ir", "Ir", "Ir"], "positions_angstrom": [[-2.808, 8.596, 5.5], [-7.205, 8.596, 5.5], [-2.808, 2.859, 5.5], [-7.205, 2.859, 5.5], [-2.808, 5.728, 5.5], [-7.205, 5.728, 5.5], [-2.289, 1.425, 6.474], [-6.687, 1.425, 6.474], [-2.289, 4.294, 6.474], [-6.687, 4.294, 6.474], [-2.289, 7.162, 6.474], [-6.687, 7.162, 6.474], [-1.214, 8.606, 7.255], [-5.612, 8.606, 7.255], [-1.214, 2.868, 7.255], [-5.612, 2.868, 7.255], [-1.214, 5.737, 7.255], [-5.612, 5.737, 7.255], [-3.49, 1.433, 7.864], [-7.887, 1.433, 7.864], [-3.49, 4.301, 7.864], [-7.887, 4.301, 7.864], [-3.49, 7.17, 7.864], [-7.887, 7.17, 7.864], [-0.013, 8.605, 8.679], [-4.41, 8.605, 8.679], [-0.013, 2.868, 8.679], [-4.41, 2.868, 8.679], [-0.013, 5.736, 8.679], [-4.41, 5.736, 8.679], [-0.854, 1.434, 9.542], [-5.252, 1.434, 9.542], [-0.854, 4.303, 9.542], [-5.252, 4.303, 9.542], [-0.854, 7.172, 9.542], [-5.252, 7.172, 9.542], [-3.132, 0.0, 10.052], [-7.461, -0.021, 10.102], [-3.061, 2.852, 10.089], [-7.488, 2.878, 10.098], [-3.072, 5.754, 10.081], [-7.512, 5.745, 10.061], [-2.147, 1.391, 10.917], [-6.639, 1.422, 10.884], [-2.217, 4.313, 10.876], [-6.563, 4.351, 10.925], [-2.19, 7.239, 10.915], [-6.531, 7.106, 10.913], [-1.301, 0.014, 11.67], [-5.691, -0.023, 11.752], [-1.279, 2.909, 11.744], [-5.706, 2.818, 11.69], [-1.292, 5.784, 11.688], [-5.679, 5.717, 11.701], [-3.403, 1.376, 12.341], [-7.857, 1.502, 12.476], [-3.392, 4.22, 12.38], [-7.828, 4.389, 12.347], [-3.363, 7.098, 12.468], [-7.684, 7.227, 12.458], [0.703, 0.064, 13.708], [-4.418, -0.171, 13.039], [-0.04, 3.053, 13.054], [-4.435, 2.763, 12.958], [-0.077, 5.986, 12.99], [-3.88, 5.503, 13.749], [-0.652, 2.06, 14.411], [-5.082, 1.273, 13.969], [-0.712, 4.681, 14.015], [-5.213, 4.052, 13.97], [-0.756, 7.498, 13.927], [-5.077, 6.99, 14.186], [-3.773, 7.232, 15.949], [-2.97, 4.626, 15.958], [-2.148, 1.999, 15.907], [-1.219, 7.98, 15.94], [-6.537, 6.312, 15.95], [-5.613, 3.748, 15.973], [-4.709, 1.16, 15.996], [-0.302, 5.37, 15.984], [-8.138, 2.816, 15.962], [-7.328, 8.868, 15.976], [-2.929, 8.888, 17.767], [-2.106, 6.314, 17.798], [-1.212, 3.7, 17.812], [-0.326, 1.1, 17.806], [-5.59, 8.037, 17.815], [-4.716, 5.451, 17.815], [-3.8, 2.863, 17.78], [-8.238, 7.113, 17.776], [-7.342, 4.565, 17.764], [-6.471, 2.015, 17.797], [-3.832, 7.16, 19.7], [-2.952, 4.578, 19.7], [-2.072, 1.996, 19.7], [-1.193, 8.02, 19.7], [-6.47, 6.299, 19.7], [-5.59, 3.717, 19.7], [-4.711, 1.135, 19.7], [-0.313, 5.438, 19.7], [-8.229, 2.857, 19.7], [-7.35, 8.881, 19.7], [-2.952, 8.881, 21.617], [-2.072, 6.299, 21.617], [-1.193, 3.717, 21.617], [-0.313, 1.135, 21.617], [-5.59, 8.02, 21.617], [-4.711, 5.438, 21.617], [-3.832, 2.856, 21.617], [-8.229, 7.159, 21.617], [-7.35, 4.578, 21.617], [-6.47, 1.996, 21.617]]}, "notes_on_the_results": {"warnings": ["The ceramic's top, from which the height is taken, is at its highest O, and 0.35 Å above the bare face's. Of the atoms in its outer 1 Å, 2 of 6 O have risen by 0.13 to 0.35 Å, 2 of 6 Ge have risen by 0.62 to 0.66 Å, 1 of 6 O has sunk by 0.13 Å and 1 of 6 Ge has sunk by 0.13 Å. The rest have kept their heights within 0.1 Å."]}, "run_times": ["search of a film's placings with PET-MAD (112 atoms): 190 s on 16 vCPUs (AMD EPYC).", "r²SCAN+rVV10 relaxation of a slab, 5 runs (40 to 112 atoms): 48 to 831 s each on 16 vCPUs (AMD EPYC, Intel Xeon).", "r²SCAN+rVV10 levels of a slab (112 atoms): 56 s on 16 vCPUs (AMD EPYC)."]}